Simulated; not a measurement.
{"formula": "TaVGe", "space_group": "P-62m", "property": "relaxed structure and formation energy", "method": {"name": "r²SCAN", "program": "dft", "known_error": "On magnetic metals in our tests, it missed measured formation enthalpies by 0.08 eV per atom and volumes by 2% on average. Its competing phases and elements may have used any of our builds. Put on one zero, their energies agreed within 0.13 meV per atom in nine of ten, but about one magnetic run in fifty ended in another state."}, "notes": ["A learned potential took the relaxation's first steps, and DFT finished it. No distortion of lower symmetry was looked for, except any that an order of spins or orbitals brings, so the crystal may be unstable against one.", "The values with spin–orbit coupling rest on a further run, with no atom moved and the spins started along c. All the others leave it out.", "The hull is built from a list of measured and predicted phases of these elements, in the same method. Most of those were relaxed by a learned potential and then loosely by DFT, which in a few left the potential's cell as it was.", "In our tests the cohesive energies of 22 transition metals missed by 0.4 eV per atom on average, and a compound carries its elements' errors in proportion.", "The states at the Fermi level are averaged over about 0.1 eV.", "A label such as Ge1 counts that element's sites, in the structure's order.", "The formation energy is relative to bcc Ta, bcc V and diamond Ge.", "r²SCAN can give a metal moments that are too large, or that the real one lacks, and can choose the wrong order."], "structure": {"cell": {"a": 6.79, "c": 3.461}, "sites": [["Ta", "3f", 0.4076, 0, 0], ["V", "3g", 0.7439, 0, 0.5], ["Ge", "1a", 0, 0, 0], ["Ge", "2d", "1/3", "2/3", 0.5]], "relaxed_in": "r²SCAN", "before_relaxation": {"source": "a guess, made by putting other elements into another crystal's structure, and relaxing or resizing it with learned potentials", "space_group": "P-62m", "cell": {"a": 6.806, "c": 3.408}, "sites": [["Ta", "3f", 0.4032, 0, 0], ["V", "3g", 0.7434, 0, 0.5], ["Ge", "1a", 0, 0, 0], ["Ge", "2d", "1/3", "2/3", 0.5]]}}, "values": {"formation_energy_eV_per_atom": -0.43, "energy_above_hull_meV_per_atom": 43, "cohesive_energy_eV_per_atom": 5.93, "band_gap_eV": 0.0, "states_at_fermi_level_per_eV_per_atom": 0.2, "unenhanced_sommerfeld_coefficient_mJ_per_K2_per_mol_of_atoms": 0.48, "density_g_per_cm3": 10.98, "volume_Å3_per_atom": 15.36, "magnetic_order": "ferromagnetic", "kind_of_order_is_decided_in_this_method": true, "net_moment_μB_per_formula_unit": 1.28, "formation_energy_with_spin_orbit_eV_per_atom": -0.429, "band_gap_with_spin_orbit_eV": 0.0, "states_at_fermi_level_with_spin_orbit_per_eV_per_atom": 0.21, "dimensions_of_bonding": 3, "is_polar": false, "nearest_neighbours_Å": {"V–Ge": 2.45, "Ta–Ge": 2.69}, "neighbours": {"Ta": "5 Ge (4 at 2.69 and 1 at 2.77 Å), 6 V (2 at 2.87 and 4 at 2.98 Å) and 6 Ta (2 at 3.46 and 4 at 3.56 Å)", "V": "4 Ge (2 at 2.45 and 2 at 2.57 Å), 6 Ta (2 at 2.87 and 4 at 2.98 Å) and 2 V at 3.01 Å", "Ge1": "6 V at 2.45 Å and 3 Ta at 2.77 Å", "Ge2": "3 V at 2.57 Å and 6 Ta at 2.69 Å"}, "shortest_distances_of_other_pairs_Å": {"Ge–Ge": 3.46}, "lowest_mixture_of_other_formulas": [{"formula": "Ta5Ge3", "space_group": "I4/mcm", "share_of_atoms": 0.333, "formation_energy_eV_per_atom": -0.418, "structure_is_from": "our own calculations"}, {"formula": "V3Ge", "space_group": "Pm-3n", "share_of_atoms": 0.333, "formation_energy_eV_per_atom": -0.384, "structure_is_from": "the Materials Project"}, {"formula": "Ta3V2Ge3", "space_group": "P6_3/mcm", "share_of_atoms": 0.333, "formation_energy_eV_per_atom": -0.433, "structure_is_by_analogy": true}], "energy_above_that_mixture_meV_per_atom": -18}, "notes_on_the_results": {"notes": ["The crystal lies 43 meV per atom above another structure of this formula, one built by analogy with a form of TaFeGe, in space group Pnma. That structure has a formation energy of −0.473 eV per atom and 15.1 Å³ per atom, and is listed with 12 atoms in its primitive cell. On its own mesh of k-points, that structure's gap is zero in r²SCAN.", "The relaxed crystal is itself among the listed phases, one built by analogy with a form of TaMnGe.", "Its electrons could fill whole bands, but these overlap the next by at least 0.71 eV."]}, "run_times": {"relaxation_and_ground_state": ["The learned potential PET-OMat, first guess at the structure, which DFT may not use (9 atoms): 8 s on 4 vCPUs (Intel Xeon).", "r²SCAN single point, 7 runs: from 16 s (9 atoms, 270 k-points, light settings) to 63 s (9 atoms, 270 k-points, spin-polarised, light settings) on 4 vCPUs (Intel Xeon), summing to 3.9 min.", "r²SCAN single point, 7 runs (18 atoms, spin-polarised): from 9 s to 74 s (both of those: 180 k-points, light settings) on 16 vCPUs, summing to 4.8 min.", "r²SCAN relaxation, 2 runs (spin-polarised): 22 s (9 atoms, 396 k-points, 6 steps) and 75 s (18 atoms, 144 k-points, 5 steps) on 16 vCPUs (Intel Xeon).", "r²SCAN single point with band energies (9 atoms, 896 k-points, bands at 158 k-points, spin-polarised): 15 s on 16 vCPUs (AMD EPYC).", "r²SCAN single point with density of states (9 atoms, 225 k-points, 1,800-point k-mesh for the density of states, spin-polarised): 10 s on 16 vCPUs (AMD EPYC).", "r²SCAN+SOC single point with density of states (9 atoms, 225 k-points, 1,800-point k-mesh for the density of states): 55 s on 16 vCPUs (Intel Xeon).", "Together these used 2.3 vCPU-hours."]}}